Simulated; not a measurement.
{"formula": "Li2LaTa2O7", "space_group": "I4/mmm", "property": "orbital make-up of the electronic states", "method": {"name": "r²SCAN, with Löwdin's projections of the states", "program": "our DFT code", "known_error": "In our tests on 61 crystals, our DFT code and VASP agreed within 0.05 eV on a centre and 1 point on a share nine times in ten, but another choice of orbitals often changes a share by 10 to 60% of itself, and typically moves a centre by 0.1 eV, or by 0.3 for an early metal's d and 0.7 for a metal's p."}, "notes": ["Our DFT code projects the states on free atoms' orbitals, made orthogonal by Löwdin's method, and our own script averages over energy, so counts and shares are approximate.", "A shell's centre is the mean energy of the middle 80% of its filled states, over all its element's atoms, and its marks are the means around their 10% and 90% points. Its count includes its share of the bonds, so a formally empty shell has one too.", "What a shell has below the lowest energy that is counted, as in the 2s bands of N, O and F, is left out, so its count can be short.", "Energies are from the Fermi level, and states are counted down to −12 eV. A shell may have gaps between its marks, so its centre is a mean and needn't be a level. Weight in a distant band can pull a mark far out, and the centre too.", "Densities of states are of both spins, and are converged to about 5%, except beside narrow peaks and in dips. Those at the Fermi level are averaged over about 0.1 eV, so beside a steep edge they take in its tail.", "The rest of the states lies in shells that aren't named, such as most elements' outer s, or in no orbital, as between the atoms. Most metals' empty p shells aren't projected on, so their neighbours' counts and shares take in part of that weight.", "The d shell of La is wide enough to take in part of the neighbours' states, so its weight in the filled states and at the Fermi level can be too high.", "The f shell of La is empty in the free atom, so its count is mixed in from other states, and its weight in the filled states and at the Fermi level depends much on the projection.", "These states are calculated without spin–orbit coupling, which would split Ta 5d."], "structure": {"cell": {"a": 3.97, "c": 18.243}, "sites": [["Li", "4d", 0, 0.5, 0.25], ["La", "2a", 0, 0, 0], ["Ta", "4e", 0, 0, 0.3854], ["O", "2b", 0, 0, 0.5], ["O", "4e", 0, 0, 0.2824], ["O", "8g", 0, 0.5, 0.0985]], "relaxed_in": "r²SCAN", "starting_structure": "a calculated one from the Materials Project"}, "values": {"filled_shells": {"La 5d": {"electrons_per_atom": 1.1, "centre_eV": -7.1, "lower_mark_eV": -8.9, "upper_mark_eV": -4.5}, "La 4f": {"electrons_per_atom": 0.3, "centre_eV": -4.43, "lower_mark_eV": -8.0, "upper_mark_eV": -0.2}, "Ta 5d": {"electrons_per_atom": 2.5, "centre_eV": -7.37, "lower_mark_eV": -9.2, "upper_mark_eV": -1.5}, "O 2p": {"electrons_per_atom": 5.0, "centre_eV": -6.67, "lower_mark_eV": -8.8, "upper_mark_eV": -5.1}}, "states_at_the_fermi_level_per_eV_per_atom": 0.11, "mean_states_per_eV_per_atom_in_ranges_from_the_fermi_level": {"−1.5 to 0 eV": 0.056, "−0.3 to 0 eV": 0.091, "0 to 0.3 eV": 0.16, "0 to 1.5 eV": 1.18}, "shares_at_the_fermi_level_percent": {"Ta 5d": 64, "La 4f": 16, "O 2p": 12, "La 5d": 6, "the rest": 2}, "states_at_the_fermi_level_per_eV_per_atom_of_its_element": {"La 5d": 0.072, "La 4f": 0.21, "Ta 5d": 0.41, "O 2p": 0.023}}, "ground_state": {"method": "r²SCAN", "program": "our DFT code", "energy_above_hull_meV_per_atom": 53, "magnetic_order": "none"}, "notes_on_the_results": {"notes": ["Within 1.5 eV of the Fermi level the density of states, per eV and atom and averaged over about 0.1 eV, is highest (2.43) at +1.15 eV. It stays above half of that from +0.68 to +1.48 eV. Unaveraged, it is under 0.002, as in a gap or a very light band, from about −4.55 to −1.40 eV.", "The remaining notes are on the crystal's structure and ground state.", "The ground state's Fermi level lies about 1.4 eV above a gap of about 3.1 eV, with 1 electron between them for every 12 atoms."]}, "run_times": {"this_property": ["Our DFT code, r²SCAN single point with density of states (12 atoms, 9×9×9 k-mesh, 17×17×17 k-mesh for the density of states): 18 s on 16 vCPUs (AMD EPYC)."]}}